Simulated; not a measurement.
{"formula": "BiSb3Te6", "space_group": "Cm", "property": "point defect", "of": {"defect": "interstitial H"}, "method": {"name": "r²SCAN+rVV10 supercell at one k-point, searched from several starting structures in PBEsol, corrected for its size, and set against HSE06's band edges", "program": "VASP 6.6.1, with our DFT code for the band edges and the permittivity, and pydefect 0.10.1 for the correction", "known_error": "Hydrogen's levels were 0.07 eV from measured ones on average in eight semiconductors; formation energies were 0.5 eV off for Schottky and Frenkel pairs, nearly all in halides, and a like calculation of neutral oxygen vacancies was 0.8 eV off."}, "notes": ["Charges from +1 to −1 were calculated, in a supercell of 50 atoms whose images lie 11.4 Å apart. There, at one mean-value k-point, away from Γ, VASP relaxed eleven defect structures with PBEsol, and then, with r²SCAN+rVV10, the best at each charge that the defect held. A relaxation stops, often at its first step in the second functional, once it is predicted to gain under 4 meV more in the first or 8 meV in the second, and that gain is counted. One that runs out of steps may have up to 50 meV left. The size correction (after Kumagai and Oba) uses a static permittivity of 24 to 196 by axis, from our DFT code's perturbation theory with r²SCAN. That functional gives this crystal a direct gap of only 0.38 eV, so the permittivity is a rough one, from a coarse k-mesh that avoids the points of high symmetry.", "H₂ is taken as no richer than at 1000 K and 1 bar, and all else is at 0 K.", "Only its likeliest places were calculated, so a lower one may have been missed. Only the nearest neighbours are listed, so longer bonds may be left out.", "The remaining notes are on the crystal's structure and ground state.", "The ground state's two gaps alone don't show whether spin–orbit coupling has inverted the bands.", "Without spin–orbit coupling, the gap in r²SCAN+rVV10 of a compound of Pb, Bi or Po can be far wider than the real one, as it is in PbTe and Bi₂Te₃.", "With spin–orbit coupling a gap in r²SCAN+rVV10 is usually too narrow, unless the bands are inverted, so it needn't be nearer the real one than the gap without."], "values": {"host_band_gap_eV": 0.52, "stable_charges": [1, -1], "transition_levels": [{"charges": "+1/-1", "above_valence_band_eV": 0.34, "below_conduction_band_eV": 0.17}], "formation_energy_with_fermi_level_at_valence_band_top_eV": {"+1": 1.47, "-1": 2.15}, "formation_energy_with_fermi_level_in_mid_gap_eV": 1.73, "growth_for_these_energies": {"favours_the_defect": "most", "chemical_potentials_from_elements_at_0_K_eV": {"H": -0.71}, "in_equilibrium_with": ["H₂ gas at 1000 K and 1 bar"]}}, "structure": {"cell": {"a": 20.88, "b": 4.313, "c": 7.473, "beta": 96.87}, "sites": [["Bi", "2a", 0, 0, 0], ["Sb", "2a", 0.1931, 0, 0.3981], ["Sb", "2a", 0.4961, 0, 0.5022], ["Sb", "2a", 0.6881, 0, 0.8981], ["Te", "2a", 0.095, 0, 0.6962], ["Te", "2a", 0.2715, 0, 0.0896], ["Te", "2a", 0.4147, 0, 0.7988], ["Te", "2a", 0.5965, 0, 0.2028], ["Te", "2a", 0.7718, 0, 0.5937], ["Te", "2a", 0.9153, 0, 0.3132]], "relaxed_in": "r²SCAN+rVV10", "starting_structure": "a calculated one from the Alexandria database"}, "ground_state": {"method": "r²SCAN+rVV10", "program": "our DFT code", "energy_above_hull_meV_per_atom": 0, "magnetic_order": "none"}, "notes_on_the_results": {"notes": ["Aligned by the mean electrostatic potential, HSE06's valence-band top lies 0.12 eV below r²SCAN+rVV10's, and its conduction-band bottom 0.04 eV above r²SCAN+rVV10's, whose gap is 0.35 eV with the supercell's settings. These values leave out spin–orbit coupling, which narrows the ground state's gap by 0.29 eV. Unless it is said below, a deep level stays put while those edges move, so its depth changes by that edge's shift.", "The level (+1/−1) takes more than one electron at once (negative U), and there the charge 0 lies 0.17 eV higher by a hydrogen-like estimate.", "At a charge of +1, it has 2 Te at 1.84 to 2.04 Å. At a charge of −1, it has 2 Sb at 1.90 to 2.09 Å."]}, "run_times": {"this_property": ["Our DFT code, r²SCAN single point, 2 runs (10 atoms): 8 s (36 k-points) and 26 s (135 k-points) on 4 vCPUs (AMD EPYC).", "Our DFT code, r²SCAN single point with band energies (10 atoms, 80 k-points, bands at 130 k-points): 25 s on 16 vCPUs (AMD EPYC).", "Our DFT code, r²SCAN single point with band energies, 3 runs (10 atoms): from 19 s (64 k-points, bands at 4 k-points) to 23 s (80 k-points, bands at 5 k-points) on 4 vCPUs (AMD EPYC), summing to 63 s.", "Our DFT code, HSE06 single point with band energies (10 atoms, 64 k-points, bands at 6 k-points): 6.8 min on 16 vCPUs (AMD EPYC).", "Our DFT code, r²SCAN DFPT permittivity and Born charges with their ground state (10 atoms, 25 k-points): 2.1 min on 16 vCPUs (AMD EPYC).", "Our DFT code, r²SCAN DFPT Γ-point phonons with their ground state (10 atoms, 25 k-points): 9.8 min on 16 vCPUs (AMD EPYC).", "pydefect, finite-size charge corrections, 11 runs: 2 to 3 s each on 4 vCPUs (Intel Xeon), summing to 29 s.", "Its runs, timed or not, include those on the perfect crystal, and any on an element, but not those behind its hull of competing phases."]}}